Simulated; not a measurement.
{"formula": "Li2PtBr5", "space_group": "Cmcm", "property": "relaxed structure and formation energy", "method": {"name": "r²SCAN+rVV10", "program": "dft", "known_error": "On layered crystals in our tests, it missed measured formation enthalpies by 0.08 eV per atom and volumes by 1.9% on average. Its competing phases and elements may have used any of our builds. Put on one zero, their energies agreed within 0.13 meV per atom in nine of ten, but about one magnetic run in fifty ended in another state."}, "notes": ["A learned potential took the relaxation's first steps, and DFT finished it. No distortion of lower symmetry was looked for, except any that an order of spins or orbitals brings, so the crystal may be unstable against one.", "The values with spin–orbit coupling rest on a further run, with no atom moved. All the others leave it out.", "The hull is built from a list of measured and predicted phases of these elements, in the same method. Most of those were relaxed by a learned potential and then loosely by DFT, which in a few left the potential's cell as it was.", "In our tests the cohesive energies of 22 transition metals missed by 0.4 eV per atom on average, and a compound carries its elements' errors in proportion.", "The states at the Fermi level are averaged over about 0.1 eV.", "A label such as Br1 counts that element's sites, in the structure's order.", "The formation energy is relative to bcc Li, fcc Pt and solid Br₂.", "Our list of phases has no other structure of this formula, so none was compared."], "caution": "Some of these results are doubtful; see the notes after them.", "structure": {"cell": {"a": 5.382, "b": 12.847, "c": 12.042}, "sites": [["Li", "8f", 0, 0.1776, 0.0661], ["Pt", "4c", 0, 0.7974, 0.25], ["Br", "4c", 0, 0.2909, 0.25], ["Br", "8f", 0, 0.0649, 0.61], ["Br", "8f", 0, 0.3347, 0.5978]], "relaxed_in": "r²SCAN+rVV10", "before_relaxation": {"source": "a calculated one from the Alexandria database", "space_group": "Cmcm", "cell": {"a": 5.468, "b": 14.511, "c": 11.897}, "sites": [["Li", "8f", 0, 0.1914, 0.0622], ["Pt", "4c", 0, 0.7988, 0.25], ["Br", "4c", 0, 0.2907, 0.25], ["Br", "8f", 0, 0.0789, 0.6043], ["Br", "8f", 0, 0.3218, 0.5984]]}}, "values": {"formation_energy_eV_per_atom": -0.992, "energy_above_hull_meV_per_atom": 58, "cohesive_energy_eV_per_atom": 3.09, "band_gap_eV": 0.0, "states_at_fermi_level_per_eV_per_atom": 0.06, "unenhanced_sommerfeld_coefficient_mJ_per_K2_per_mol_of_atoms": 0.14, "density_g_per_cm3": 4.85, "volume_Å3_per_atom": 26.02, "magnetic_order": "none", "formation_energy_with_spin_orbit_eV_per_atom": -0.985, "band_gap_with_spin_orbit_eV": 0.0, "states_at_fermi_level_with_spin_orbit_per_eV_per_atom": 0.06, "dimensions_of_bonding": 2, "is_polar": false, "nearest_neighbours_Å": {"Pt–Br": 2.44, "Li–Br": 2.57}, "neighbours": {"Li": "6 Br at 2.57 to 3.16 Å", "Pt": "6 Br (2 at 2.44, 2 at 2.50 and 2 at 2.69 Å) [PtBr₆ octahedron, uneven bonds, angles 87 to 94°]", "Br1": "2 Li at 2.65 Å and 2 Pt at 2.69 Å", "Br2": "1 Pt at 2.44 Å and 2 Li at 2.57 and 3.16 Å", "Br3": "1 Pt at 2.50 Å and 3 Li (2 at 2.72 and 1 at 2.82 Å)"}, "shortest_distances_of_other_pairs_Å": {"Li–Li": 3.64, "Li–Pt": 3.81}, "lowest_mixture_of_other_formulas": [{"formula": "Li2PtBr6", "space_group": "P-31m", "share_of_atoms": 0.844, "formation_energy_eV_per_atom": -0.987, "structure_is_by_analogy": true}, {"formula": "LiBr", "space_group": "Fm-3m", "share_of_atoms": 0.125, "formation_energy_eV_per_atom": -1.736, "structure_is_from": "the Materials Project"}, {"formula": "Pt", "share_of_atoms": 0.031}], "energy_above_that_mixture_meV_per_atom": 58}, "notes_on_the_results": {"notes": ["Through its 6 Br, Li shares edges with 3 Li and 3 Pt, and corners with 3 Li (Li–Br–Li 113 to 163°) and 1 Pt. Through its 6 Br, Pt shares edges with 6 Li, and corners with 2 Li and 2 Pt (Pt–Br–Pt 176°).", "The strongest bonds, judged by their lengths, form layers, and the shortest contact between those is Br–Br at 3.13 Å.", "No lower state came from starting with parallel or opposed spins.", "In our runs, under 1% of the halogen-rich crystals that began from a measured structure were metals without moments. So the real crystal may distort, split its valences or take moments, and have a gap, though HSE06 seldom opened one in such a metal's own structure."]}, "run_times": {"relaxation_and_ground_state": ["The learned potential PET-MAD, first guess at the structure, which DFT may not use (16 atoms): 12 s on 4 vCPUs (AMD EPYC).", "r²SCAN+rVV10 single point, 2 runs (16 atoms): 17 s (48 k-points, light settings) and 31 s (24 k-points, spin-polarised) on 4 vCPUs (Intel Xeon).", "r²SCAN+rVV10 single point, 8 runs (light settings): from 6 s (16 atoms, 48 k-points, spin-polarised) to 22 s (32 atoms, 54 k-points, spin-polarised) on 16 vCPUs, summing to 1.7 min.", "r²SCAN+rVV10 relaxation, 3 runs (16 atoms): from 16 s (240 k-points, 2 steps) to 30 s (120 k-points, 7 steps) on 16 vCPUs (Intel Xeon), summing to 65 s.", "r²SCAN+rVV10 single point with band energies (16 atoms, 108 k-points, bands at 134 k-points): 27 s on 16 vCPUs (Intel Xeon).", "r²SCAN+rVV10 single point with density of states (16 atoms, 81 k-points, 648-point k-mesh for the density of states): 14 s on 16 vCPUs (Intel Xeon).", "r²SCAN+rVV10+SOC single point with density of states (16 atoms, 81 k-points, 648-point k-mesh for the density of states): 1.7 min on 16 vCPUs (Intel Xeon).", "Together these used 87 vCPU-minutes."]}}